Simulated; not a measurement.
{"formula": "RbSn3As3", "space_group": "Pnma", "property": "relaxed structure and formation energy", "method": {"name": "r²SCAN+rVV10", "program": "dft", "known_error": "On compounds with a large volume per atom in our tests, it missed measured formation enthalpies by 0.06 eV per atom and volumes by 1.7% on average. Its competing phases and elements may have used any of our builds. Put on one zero, their energies agreed within 0.13 meV per atom in nine of ten, but about one magnetic run in fifty ended in another state."}, "notes": ["A learned potential took the relaxation's first steps, and DFT finished it. No distortion of lower symmetry was looked for, except any that an order of spins or orbitals brings, so the crystal may be unstable against one.", "The values with spin–orbit coupling rest on a further run, with no atom moved. All the others leave it out.", "The hull is built from a list of measured and predicted phases of these elements, in the same method. Most of those were relaxed by a learned potential and then loosely by DFT, which in a few left the potential's cell as it was.", "A label such as Sn1 counts that element's sites, in the structure's order.", "The formation energy is relative to bcc Rb, grey Sn and grey As.", "Our list of phases has no other structure of this formula, so none was compared."], "caution": "Some of these results are doubtful; see the notes after them.", "structure": {"cell": {"a": 10.403, "b": 4.109, "c": 19.617}, "sites": [["Rb", "4c", 0.2132, 0.25, 0.0407], ["Sn", "4c", 0.0197, 0.25, 0.6237], ["Sn", "4c", 0.3214, 0.25, 0.3485], ["Sn", "4c", 0.397, 0.25, 0.7411], ["As", "4c", 0.0254, 0.25, 0.877], ["As", "4c", 0.1222, 0.25, 0.4283], ["As", "4c", 0.2641, 0.25, 0.2184]], "relaxed_in": "r²SCAN+rVV10", "before_relaxation": {"source": "a calculated one from the Materials Project", "space_group": "Pnma", "cell": {"a": 10.532, "b": 4.186, "c": 20.004}, "sites": [["Rb", "4c", 0.2119, 0.25, 0.0401], ["Sn", "4c", 0.0215, 0.25, 0.6243], ["Sn", "4c", 0.3191, 0.25, 0.3483], ["Sn", "4c", 0.3981, 0.25, 0.7414], ["As", "4c", 0.0273, 0.25, 0.876], ["As", "4c", 0.1193, 0.25, 0.4279], ["As", "4c", 0.2629, 0.25, 0.2185]]}}, "values": {"formation_energy_eV_per_atom": -0.33, "energy_above_hull_meV_per_atom": 0, "cohesive_energy_eV_per_atom": 3.25, "band_gap_eV": 0.76, "gap_is_direct": false, "least_direct_gap_eV": 0.95, "density_g_per_cm3": 5.28, "volume_Å3_per_atom": 29.95, "magnetic_order": "none", "formation_energy_with_spin_orbit_eV_per_atom": -0.327, "band_gap_with_spin_orbit_eV": 0.75, "least_direct_gap_with_spin_orbit_eV": 0.94, "dimensions_of_bonding": 3, "is_polar": false, "nearest_neighbours_Å": {"Sn–As": 2.6, "Rb–As": 3.47}, "neighbours": {"Rb": "6 As at 3.47 to 3.76 Å [1 more As at 4.30 Å]", "Sn1": "2 As at 2.73 Å and 1 Sn at 2.94 Å [2 more As at 3.57 Å]", "Sn2": "4 As (1 at 2.60, 1 at 2.62 and 2 at 2.66 Å) [SnAs₄ tetrahedron, angles 101 to 114°]", "Sn3": "3 As (1 at 2.67 and 2 at 2.69 Å) and 1 Sn at 2.94 Å [SnAs₃, with angles of 100°]", "As1": "3 Sn (2 at 2.66 and 1 at 2.67 Å) and 3 Rb (2 at 3.60 and 1 at 3.76 Å)", "As2": "3 Sn (1 at 2.60 and 2 at 2.73 Å) and 2 Rb at 3.47 Å", "As3": "3 Sn (1 at 2.62 and 2 at 2.69 Å) and 1 Rb at 3.53 Å"}, "shortest_distances_of_other_pairs_Å": {"Rb–Sn": 3.82}, "lowest_mixture_of_other_formulas": [{"formula": "RbSn2As2", "space_group": "R-3m", "share_of_atoms": 0.714, "formation_energy_eV_per_atom": -0.359, "structure_is_by_analogy": true}, {"formula": "SnAs", "space_group": "I4mm", "share_of_atoms": 0.286, "formation_energy_eV_per_atom": -0.094, "structure_is_by_analogy": true}], "energy_above_that_mixture_meV_per_atom": -46}, "notes_on_the_results": {"notes": ["Through its 2 As, Sn1 shares corners with 4 Sn (Sn–As–Sn 98 to 102°). Through its 4 As, Sn2 shares corners with 8 Sn (Sn–As–Sn 89 to 102°). Through its 3 As, Sn3 shares corners with 6 Sn (Sn–As–Sn 89 to 100°). That count leaves out Rb.", "No moments survive from a start with parallel spins.", "The band gap is indirect, from a point near k = (0, 0.09, 0) to a point near k = (0.38, 0, 0.01). At their nearest, the two edges' k-points lie 0.27 Å⁻¹ apart. The least direct gap lies at a point near k = (0.38, 0, 0.01). Here k is in the reciprocal axes of the conventional cell.", "At its size, the gap in r²SCAN+rVV10 is typically 20 to 40% too narrow, by our tests, and can be under half the real one."]}, "run_times": {"relaxation_and_ground_state": ["r²SCAN+rVV10 single point, 3 runs (28 atoms): from 35 s (16 k-points) to 67 s (12 k-points, spin-polarised) on 4 vCPUs, summing to 2.3 min.", "r²SCAN+rVV10 relaxation (28 atoms, 12 k-points, 10 steps): 35 s on 16 vCPUs (AMD EPYC).", "r²SCAN+rVV10 relaxation (28 atoms, 20 k-points, 6 steps): 47 s on 4 vCPUs (Intel Xeon 6975P-C).", "r²SCAN+rVV10 single point with band energies, 3 runs (28 atoms, 36 k-points): from 14 s (bands at 17 k-points) to 30 s (bands at 54 k-points) on 16 vCPUs, summing to 62 s.", "r²SCAN+rVV10 single point with band energies (28 atoms, 36 k-points, bands at 5 k-points): 29 s on 4 vCPUs (Intel Xeon 6975P-C).", "r²SCAN+rVV10+SOC single point with band energies (28 atoms, 16 k-points, bands at 14 k-points): 4 s on one H100 GPU.", "r²SCAN+rVV10+SOC single point with band energies (28 atoms, 16 k-points, bands at 14 k-points): 39 s on 16 vCPUs (AMD EPYC).", "Together these used 51 vCPU-minutes and 4 s of an H100."]}}